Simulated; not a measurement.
{"formula": "SrCu2O2", "space_group": "I4_1/amd", "property": "point defect", "of": {"defect": "Cu on Sr's site"}, "method": {"name": "DD-RSH-CAM supercell at one k-point, with the atoms held where r²SCAN left them after a search in PBEsol, and corrected for its size", "program": "VASP 6.6.1, with our DFT code for the band gap and the permittivities, and pydefect 0.10.1 for the correction", "known_error": "This sort of defect wasn't checked systematically, but donors' levels deeper than 0.1 eV were 0.4 eV from measured ones on average, and anion vacancies' 0.2 eV."}, "notes": ["Charges from +1 to −3 were calculated, in a supercell of 50 atoms whose images lie 9.8 Å apart. There, at one mean-value k-point, away from Γ, VASP relaxed 15 defect structures with PBEsol, and then, with r²SCAN, the best at each charge that the defect held. A relaxation stops, often at its first step in the second functional, once it is predicted to gain under 4 meV more in the first or 8 meV in the second, and that gain is counted. One that runs out of steps may have up to 50 meV left. The size correction (after Kumagai and Oba) uses a static permittivity of 8.8 to 15.9 by axis.", "Where Cu has a partly filled d or f shell, its levels are less sure, since its structures and spins are r²SCAN's, and a hybrid too can misplace such a shell.", "The remaining notes are on the crystal's structure and ground state.", "r²SCAN binds monovalent Cu in oxides too weakly against divalent Cu and the metal, by about 0.1 eV for each Cu atom in our test against measurement. So it makes Cu₂O unstable against CuO and Cu, though the real one is stable.", "r²SCAN puts Cu's and Ag's filled d levels too high, so such a compound's gap is typically 0.8 to 1.5 eV too narrow, and can close."], "caution": "Some of these results are doubtful; see the notes after them.", "values": {"host_band_gap_eV": 4.19, "stable_charges": [0, -1, -2, -3], "transition_levels": [{"charges": "0/-1", "above_valence_band_eV": 1.49, "below_conduction_band_eV": 2.7}, {"charges": "-1/-2", "above_valence_band_eV": 3.46, "below_conduction_band_eV": 0.73}, {"charges": "-2/-3", "above_valence_band_eV": 3.73, "below_conduction_band_eV": 0.46}]}, "structure": {"origin_choice": 2, "cell": {"a": 5.459, "c": 9.795}, "sites": [["Sr", "4a", 0, 0.75, 0.125], ["Cu", "8d", 0, 0, 0.5], ["O", "8e", 0, 0.25, 0.1251]], "relaxed_in": "r²SCAN", "starting_structure": "a calculated one from the Materials Project"}, "ground_state": {"method": "r²SCAN", "program": "our DFT code", "energy_above_hull_meV_per_atom": 29, "magnetic_order": "none"}, "notes_on_the_results": {"notes": ["VASP then ran DD-RSH-CAM on six of the defect's structures and on the perfect cell, with the atoms held. Those are the states that were stable in r²SCAN or might become so, and the hybrid hasn't tested any other charge. The valence-band top is the perfect cell's highest level, moved by r²SCAN's step from its k-point to the true top, and the gap of 4.2 eV is DD-RSH-CAM's by our DFT code. DD-RSH-CAM's share of exact exchange falls from 100% at short range to 18% at long range, which is the inverse of the crystal's electronic permittivity, and is half way between at 0.4 Å. In our tests DD-RSH-CAM gives Cu₂O its measured gap, but makes those of CuCl, CuBr and CuI 0.5 to 0.8 eV too wide.", "As the Fermi level rises through the gap, the defect's charge goes from 0 to −1, then −2, then −3. (0/−1) lies 1.49 eV above the valence-band top and 2.70 eV below the conduction-band bottom. (−1/−2) lies 3.46 eV above the valence-band top and 0.73 eV below the conduction-band bottom. (−2/−3) lies 3.73 eV above the valence-band top and 0.46 eV below the conduction-band bottom. No positive state was found to be stable in the gap.", "Counting from the valence-band top, the study from r²SCAN's energies, in HSE06's gap of 3.2 eV, has (0/−1) not settled; (−1/−3) at 3.02 eV. That puts (−1/−3) 0.17 eV below HSE06's conduction-band bottom.", "At a charge of −1, it has 2 O at 1.96 Å, where Sr had 6 O at 2.45 to 2.73 Å (of which 4 O are now 3.14 to 3.19 Å away). At a charge of −2, with one unpaired electron and 64% of the atoms' spin on four Cu and one O, it has 2 O at 2.02 to 2.79 Å, where Sr had 6 O at 2.45 to 2.73 Å (of which 4 O are now 3.21 to 3.78 Å away), and lies 0.9 Å off the site. At a charge of 0, with one unpaired electron and 72% of the atoms' spin on two Cu, it has 3 O at 2.04 to 2.14 Å and 1 Cu at 2.43 Å, where Sr had 6 O at 2.45 to 2.73 Å (of which 3 O are now 3.08 to 3.92 Å away), and lies 1.1 Å off the site. At a charge of −3, it has 5 Cu at 2.52 to 3.47 Å, 2 O at 2.60 to 2.93 Å and 3 Sr at 3.08 to 3.52 Å, where Sr had 6 O at 2.45 to 2.73 Å, 2 Cu at 3.29 Å and 1 Sr at 3.67 Å (of which 4 O are now 3.10 to 3.74 Å away), and lies 0.6 Å off the site, and 2 O atoms have moved 0.7 to 0.8 Å away from the defect's site.", "At a charge of 0, DD-RSH-CAM leaves a force of 0.9 eV/Å, net of any in the perfect cell, on an atom, so that state might gain up to some tenths of an eV by relaxing.", "Places off the site weren't searched at a charge of −1, and so small an ion may lie lower at one. Only the nearest neighbours are listed, so longer bonds may be left out."]}, "run_times": {"this_property": ["Our DFT code, r²SCAN DFPT permittivity and Born charges with their ground state (10 atoms, 5×5×5 k-mesh, further k-points of its own for the field's response): 13 s on 16 vCPUs (AMD EPYC).", "Our DFT code, RPA@r²SCAN dielectric matrix at one q-point with its ground state (10 atoms, 4 k-points, 1,310 empty bands, 150 eV screening cutoff): 11 s on 16 vCPUs (AMD EPYC).", "Our DFT code, DD-RSH-CAM single point (10 atoms, 75 k-points): 26 s on 16 vCPUs (AMD EPYC).", "Our DFT code, r²SCAN single point (10 atoms, 75 k-points): 5 s on 4 vCPUs (Intel Xeon Platinum 8488C).", "Our DFT code, HSE06 single point (10 atoms, 75 k-points): 12 s on 16 vCPUs (AMD EPYC).", "Our DFT code, r²SCAN single point with band energies (10 atoms, 147 k-points, bands at 4 k-points): 7 s on 4 vCPUs (AMD EPYC).", "Our DFT code, r²SCAN DFPT Γ-point phonons, permittivity and Born charges with their ground state (10 atoms, 5×5×5 k-mesh, further k-points of its own for the field's response): 24 s on 16 vCPUs (AMD EPYC).", "pydefect, finite-size charge corrections, 30 runs: 2 to 3 s each on 4 vCPUs, summing to 72 s.", "Its runs, timed or not, include those on the perfect crystal, and the semilocal search for the defect's structures."]}}